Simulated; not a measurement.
{"formula": "Cs2CeBr2Cl4", "space_group": "I4/mmm", "property": "spin–orbit splittings at the band edges", "method": {"name": "r²SCAN with spin–orbit coupling", "program": "dft", "known_error": "In our tests on 11 semiconductors with no atom heavier than tellurium, r²SCAN's split-off energies were typically 5% under the measured ones (in Carrier and Wei, arXiv:cond-mat/0403409), while its gaps are usually too narrow, and its spin splittings have had only one test against measurement (Sakano et al., arXiv:1205.3005)."}, "notes": ["The bands, and so the gap, were made self-consistent with spin–orbit coupling, with no atom moved.", "The crystal has an inversion, which with time reversal keeps every level twofold, so no band's spins are split.", "Coordinates of k are in the reciprocal axes of the conventional cell.", "The remaining notes are on the crystal's structure and ground state.", "The gap of a halide in r²SCAN+rVV10 is typically 25 to 35% too narrow, by our tests."], "values": {"r²SCAN_gap_without_the_coupling_eV": 1.62, "r²SCAN_gap_with_the_coupling_eV": 1.45, "valence_top_at": "Γ", "conduction_bottom_at": "near k = (0, 0, 0.67)", "valence_spin_splitting_meV": 0, "valence_spin_splitting_coefficient_α_eV_Å": 0, "conduction_spin_splitting_meV": 0, "conduction_spin_splitting_coefficient_α_eV_Å": 0}, "structure": {"cell": {"a": 7.586, "c": 10.575}, "sites": [["Cs", "4d", 0, 0.5, 0.25], ["Ce", "2a", 0, 0, 0], ["Br", "4e", 0, 0, 0.2622], ["Cl", "8h", 0.244, 0.244, 0]], "relaxed_in": "r²SCAN+rVV10", "starting_structure": "a calculated one from the Alexandria database"}, "ground_state": {"method": "r²SCAN+rVV10", "program": "dft", "energy_above_hull_meV_per_atom": 7, "magnetic_order": "none"}, "notes_on_the_results": {"notes": ["Without the coupling, neither edge is a threefold level that lies clear of the other bands, so no split-off energy is given."]}, "run_times": {"this_property": ["r²SCAN single point, 2 runs (9 atoms): 10 s (3×3×3 k-mesh) and 15 s (5×5×5 k-mesh) on 4 vCPUs (AMD EPYC).", "r²SCAN single point with band energies, 2 runs (9 atoms, 3×3×3 k-mesh): 11 s (bands at 10 k-points) and 17 s (bands at 37 k-points) on 4 vCPUs (AMD EPYC).", "r²SCAN+SOC single point with band energies (9 atoms, 3×3×3 k-mesh, with a search for the band edges over many further k-points): 7 s on 16 vCPUs (AMD EPYC).", "Together these used 5.4 vCPU-minutes."]}}